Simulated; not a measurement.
{"formula": "ScZr3Sn", "space_group": "P-1", "property": "Bader charges", "method": {"name": "r²SCAN, with Bader's analysis of the density", "program": "our DFT code", "known_error": "In our tests on over 100 crystals, our DFT code's and VASP's mean charges of an element differed by 0.01 e in the median, and by about 0.3 e at most, in perchlorates, where our DFT code's match a calculation with all the electrons."}, "notes": ["Sites are numbered by element in the order of the structure's list, and are given only where an element's atoms differ by 0.05 e or more.", "A Bader charge is not an oxidation state: in a salt it's usually smaller, and in an alloy it also counts how the atoms share the space.", "Our own script averages the atoms' charges, and gives any maximum of the density on a bond between two like atoms of a non-metal or metalloid to those atoms.", "Electrons between the atoms, as in an electride, count as an atom's unless the density has a maximum there.", "The values leave out spin–orbit coupling."], "values": {"mean_charges_e": {"Sc": 1.11, "Zr": 0.19, "Sn": -1.68}, "charges_of_unlike_sites_e": {"Zr1": 0.58, "Zr2": -0.31, "Zr3": 0.29}, "mean_basin_volumes_Å3": {"Sc": 14.2, "Zr": 23.0, "Sn": 31.4}}, "structure": {"cell": {"a": 5.655, "b": 5.94, "c": 8.343, "alpha": 92.43, "beta": 109.3, "gamma": 117.07}, "sites": [["Sc", "2i", 0.0105, 0.2464, 0.448], ["Zr", "2i", 0.2124, 0.7389, 0.9558], ["Zr", "2i", 0.3691, 0.7656, 0.3459], ["Zr", "2i", 0.3951, 0.2828, 0.2454], ["Sn", "2i", 0.1907, 0.2164, 0.8418]], "relaxed_in": "r²SCAN", "starting_structure": "a calculated one from the Alexandria database"}, "ground_state": {"method": "r²SCAN", "program": "our DFT code", "energy_above_hull_meV_per_atom": 104, "magnetic_order": "none"}, "run_times": {"this_property": ["Our DFT code, r²SCAN single point with Bader charges (10 atoms, 400 k-points): 40 s on 16 vCPUs (Intel Xeon)."]}}